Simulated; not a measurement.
{"formula": "Ba2BiTaO6", "space_group": "R-3", "property": "orbital make-up of the electronic states", "method": {"name": "r²SCAN, with Löwdin's projections of the states", "program": "our DFT code", "known_error": "In our tests on 61 crystals, our DFT code and VASP agreed within 0.05 eV on a centre and 1 point on a share nine times in ten, but another choice of orbitals often changes a share by 10 to 60% of itself, and typically moves a centre by 0.1 eV, or by 0.3 for an early metal's d and 0.7 for a metal's p."}, "notes": ["Our DFT code projects the states on free atoms' orbitals, made orthogonal by Löwdin's method, and our own script averages over energy, so counts and shares are approximate.", "A shell's centre is the mean energy of the middle 80% of its filled states, over all its element's atoms, and its marks are the means around their 10% and 90% points. Its count includes its share of the bonds, so a formally empty shell has one too.", "What a shell has below the lowest energy that is counted, as in the 2s bands of N, O and F, is left out, so its count can be short.", "Energies are from the valence-band top, and states are counted down to −12 eV, or −17 for Ba 5p and Bi 6s. A shell may have gaps between its marks, so its centre is a mean and needn't be a level. Weight in a distant band can pull a mark far out, and the centre too.", "The shares of the highest filled and the lowest empty state are means over any states that are degenerate with them. Those within 0.3 eV can differ, since a flatter band nearby can outweigh that state.", "The rest of the states lies in shells that aren't named, such as most elements' outer s, or in no orbital, as between the atoms. Most metals' empty p shells aren't projected on, so their neighbours' counts and shares take in part of that weight.", "The empty d shell of Ba is projected on for the shares, and not for the counts.", "The d shell of Ba is wide enough to take in part of the neighbours' states, so its weight in the filled states can be too high.", "These states are calculated without spin–orbit coupling, which would split Ba 5p, Bi 6p and Ta 5d.", "The remaining notes are on the crystal's structure and ground state.", "With spin–orbit coupling a gap in r²SCAN is usually too narrow, so it needn't be nearer the real one than the gap without."], "values": {"filled_shells": {"Ba 5p": {"electrons_per_atom": 5.9, "centre_eV": -11.93, "lower_mark_eV": -12.1, "upper_mark_eV": -11.2}, "Bi 6s": {"electrons_per_atom": 1.8, "centre_eV": -8.43, "lower_mark_eV": -10.3, "upper_mark_eV": -0.6}, "Bi 6p": {"electrons_per_atom": 1.3, "centre_eV": -4.79, "lower_mark_eV": -5.6, "upper_mark_eV": -2.6}, "Ta 5d": {"electrons_per_atom": 2.4, "centre_eV": -4.37, "lower_mark_eV": -5.5, "upper_mark_eV": -3.3}, "O 2p": {"electrons_per_atom": 5.1, "centre_eV": -2.94, "lower_mark_eV": -5.1, "upper_mark_eV": -1.5}}, "shares_within_0.3_eV_of_the_valence_band_top_percent": {"O 2p": 74, "Bi 6s": 20, "Ta 5d": 1, "Bi 6p": 1, "the rest": 4}, "shares_within_0.3_eV_of_the_conduction_band_bottom_percent": {"Ta 5d": 39, "Bi 6p": 27, "O 2p": 11, "Ba 5d": 11, "the rest": 12}, "shares_of_the_highest_filled_state_percent": {"O 2p": 76, "Bi 6s": 21, "the rest": 3}, "shares_of_the_lowest_empty_state_percent": {"Ta 5d": 40, "Bi 6p": 29, "Ba 5d": 13, "O 2p": 8, "the rest": 11}}, "structure": {"cell": {"a": 6.094, "c": 14.717}, "sites": [["Ba", "6c", 0, 0, 0.2511], ["Bi", "3a", 0, 0, 0], ["Ta", "3b", 0, 0, 0.5], ["O", "18f", 0.03, 0.4618, 0.2445]], "relaxed_in": "r²SCAN", "starting_structure": "a calculated one from the Materials Project"}, "ground_state": {"method": "r²SCAN", "program": "our DFT code", "energy_above_hull_meV_per_atom": 10, "magnetic_order": "none"}, "notes_on_the_results": {"notes": ["The highest energy at which Ba 5p holds most of the states is −11.72 eV, and the next band begins 1.25 eV above that.", "The remaining notes are on the crystal's structure and ground state.", "Without spin–orbit coupling, a wide gap in r²SCAN of an oxide of Bi is typically within about 10% of the measured edge of absorption."]}, "run_times": {"this_property": ["Our DFT code, r²SCAN single point with density of states, 2 runs (10 atoms, 5×5×5 k-mesh, 11×11×11 k-mesh for the density of states): 12 to 13 s each on 16 vCPUs (AMD EPYC).", "Of these, the runs added for the analysis of the shells (methods run: r²SCAN) used 3.2 vCPU-minutes.", "Of these, the runs added for the analysis of the band edges (methods run: r²SCAN) used 3.5 vCPU-minutes.", "A calculation may also rest on runs that weren't added for it."]}}